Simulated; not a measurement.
{"formula": "Ce2MnZrS5", "space_group": "Cmc2_1", "property": "a calculation that gave no result", "of": {"calculation": "relaxation and ground state"}, "method": {"name": "r²SCAN", "program": "dft"}, "structure": {"cell": {"a": 3.803, "b": 16.239, "c": 11.74}, "sites": [["Ce", "4a", 0, 0.1224, 0], ["Ce", "4a", 0, 0.1234, 0.358], ["Mn", "4a", 0, 0.4411, 0.0974], ["Zr", "4a", 0, 0.1806, 0.6783], ["S", "4a", 0, 0.0214, 0.6926], ["S", "4a", 0, 0.3042, 0.3376], ["S", "4a", 0, 0.3074, 0.024], ["S", "4a", 0, 0.3446, 0.6787], ["S", "4a", 0, 0.4983, 0.4239]], "relaxed_in": null, "starting_structure": "a calculated one from the Alexandria database"}, "notes_on_the_results": {"notes": ["It was stopped before it finished."]}, "run_times": {"relaxation_and_ground_state": ["The learned potential PET-OMat, first guess at the structure, which DFT may not use (18 atoms): 8 s on 4 vCPUs (Intel Xeon).", "r²SCAN single point (18 atoms, 24 k-points, spin-polarised): 4.2 min on 4 vCPUs (Intel Xeon).", "r²SCAN single point, 38 runs (spin-polarised): from 38 s (18 atoms, 120 k-points, light settings) to 43 min (36 atoms, 60 k-points, light settings) on 16 vCPUs, summing to 4.4 h.", "r²SCAN single point (36 atoms, 120 k-points, spin-polarised): 81 min on 32 vCPUs (Intel Xeon).", "r²SCAN relaxation, 2 runs (18 atoms, 120 k-points, spin-polarised, 10 steps): 12 to 22 min each on 16 vCPUs (Intel Xeon).", "r²SCAN relaxation, 2 runs (spin-polarised): 38 min (18 atoms, 120 k-points, 9 steps) and 4.2 h (36 atoms, 60 k-points, 17 steps) on 32 vCPUs (Intel Xeon).", "r²SCAN relaxation, with its SCF unconverged, 3 runs (spin-polarised): from 2.5 min (18 atoms, 120 k-points) to 39 min (36 atoms, 120 k-points) on 16 vCPUs, summing to 48 min.", "r²SCAN single point, with its SCF unconverged (36 atoms, 120 k-points, spin-polarised): 35 min on 16 vCPUs (Intel Xeon).", "r²SCAN relaxation, unfinished (36 atoms, 120 k-points, spin-polarised): 5.0 h on 32 vCPUs (Intel Xeon).", "Together these used 460 vCPU-hours."]}}